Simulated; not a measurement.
{"formula": "Ba5Ag5Zn2", "space_group": "C2/m", "property": "core-level shift in X-ray photoemission", "of": {"line": "Ba 3d", "reference": "barium, in space group 229"}, "method": {"name": "r²SCAN without spin–orbit coupling, with a core electron lifted to the Fermi level on one atom in a supercell of 36 atoms, and the valence electrons relaxed (ΔSCF). Our own script subtracts the reference crystal's result", "program": "VASP 6.6.1", "known_error": "In our tests on 43 lines of metals it missed the measured shifts by 0.3 eV on average, and Pd's and Pt's in intermetallics were about 0.6 too high."}, "notes": ["The sites of Ba are numbered as the structure lists them, and a value without a site is the mean over its atoms.", "A positive shift is a higher binding energy than the reference's. The initial-state part is from the level's depth in the ground state, and the screening part is positive where the hole is screened less well than in the reference. Satellites, vibrations and surfaces are left out.", "The level's depth is from the crystal's own cell, and the screening part from two runs of the supercell with the same settings, with the hole and without. There the hole's atom is a species of its own, and the others may have softer PAW files.", "The reference was calculated at its measured structure."], "structure": {"cell": {"a": 17.406, "b": 4.57, "c": 13.027, "beta": 130.97}, "sites": [["Ba", "2a", 0, 0, 0], ["Ba", "4i", 0.3122, 0, 0.4149], ["Ba", "4i", 0.3785, 0, 0.1814], ["Ag", "2c", 0, 0, 0.5], ["Ag", "4i", 0.0709, 0, 0.3278], ["Ag", "4i", 0.2988, 0, 0.8489], ["Zn", "4i", 0.3864, 0, 0.7347]], "relaxed_in": "r²SCAN", "starting_structure": "a calculated one from the Alexandria database"}, "values": {"binding_energy_from_the_fermi_level_eV": 780.21, "binding_energy_shift_eV": -0.29, "initial_state_part_eV": -0.46, "screening_part_eV": 0.17, "binding_energy_from_the_fermi_level_by_site_eV": {"Ba1": 780.2, "Ba2": 780.04, "Ba3": 780.37}, "binding_energy_shift_by_site_eV": {"Ba1": -0.3, "Ba2": -0.46, "Ba3": -0.13}, "initial_state_part_by_site_eV": {"Ba1": -0.56, "Ba2": -0.62, "Ba3": -0.25}, "screening_part_by_site_eV": {"Ba1": 0.26, "Ba2": 0.17, "Ba3": 0.12}, "counted_from": "the Fermi level", "reference_counted_from": "the Fermi level"}, "ground_state": {"method": "r²SCAN", "program": "our DFT code", "energy_above_hull_meV_per_atom": 48, "magnetic_order": "none"}, "run_times": {"this_property": ["VASP, r²SCAN ground state with its core levels, 2 runs: 29 s (1 atom, 15×15×15 k-mesh) and 9.8 min (12 atoms, 288 k-points) on 16 vCPUs (Intel Xeon).", "VASP, r²SCAN ΔSCF core-level binding energy from a ground state and a core-hole run, 4 runs: from 5.8 min (27 atoms, 3×3×3 k-mesh) to 15 min (36 atoms, 24 k-points) on 16 vCPUs (AMD EPYC), summing to 37 min.", "Together these used 13 vCPU-hours.", "Its runs, timed or not, include those on its reference."]}}